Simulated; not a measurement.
{"formula": "Hf7ZrO16", "space_group": "I-4m2", "property": "shifts of the vibrations at Γ with pressure", "method": {"name": "harmonic modes at Γ, from force constants by perturbation theory in r²SCAN, in cells with 2% less and more volume, with the shape and atoms relaxed", "program": "The DFT code, with our own scripts for the modes and their slopes", "known_error": "In our tests on 14 insulators without moments, half of 62 measured slopes, all under 10 cm⁻¹ per GPa, were met within 0.4, and nine in ten within 1.1."}, "notes": ["A Grüneisen parameter is −d ln ν/d ln V, and a slope is that times the frequency over the bulk modulus, both at zero pressure and 0 K.", "In our tests, two codes' Grüneisen parameters differed by up to 0.15 for lines above 170 cm⁻¹, and mostly by up to 0.4 for those from 90 to 150, and none under 90 was compared. For a line near 90 cm⁻¹ that pressure softens fast, they were −5.9 and −4.4.", "Polar modes are taken at their transverse frequencies.", "The values leave out spin–orbit coupling.", "The remaining notes are on the crystal's structure and ground state.", "The gap in r²SCAN is typically 20 to 30% too narrow, by our tests."], "values": {"highest_mode_slope_cm-1_per_GPa": 2.3, "highest_mode_gruneisen_parameter": 0.61, "least_gruneisen_parameter_of_modes_from_50_cm-1": -4.16, "modes": [{"frequency_cm-1": 64, "symmetry": "E", "allowed_in": "Raman and infrared", "gruneisen_parameter": 22.8, "slope_cm-1_per_GPa": 7.6, "kinetic_energy_and_motion": "O 89%; stretches Hf–O"}, {"frequency_cm-1": 66, "symmetry": "A2", "allowed_in": "neither Raman nor infrared", "gruneisen_parameter": 18.3, "slope_cm-1_per_GPa": 6.3, "kinetic_energy_and_motion": "Hf 83%, O 17%"}, {"frequency_cm-1": 75, "symmetry": "B2", "allowed_in": "Raman and infrared", "gruneisen_parameter": 14.4, "slope_cm-1_per_GPa": 5.6, "kinetic_energy_and_motion": "Hf 76%, O 17%"}, {"frequency_cm-1": 85, "symmetry": "B1", "allowed_in": "Raman", "gruneisen_parameter": 3.0, "slope_cm-1_per_GPa": 1.3, "kinetic_energy_and_motion": "Hf 97%"}, {"frequency_cm-1": 86, "symmetry": "A2", "allowed_in": "neither Raman nor infrared", "gruneisen_parameter": 3.0, "slope_cm-1_per_GPa": 1.3, "kinetic_energy_and_motion": "Hf 97%"}, {"frequency_cm-1": 91, "symmetry": "E", "allowed_in": "Raman and infrared", "gruneisen_parameter": 3.0, "slope_cm-1_per_GPa": 1.4, "kinetic_energy_and_motion": "Hf 89%"}, {"frequency_cm-1": 106, "symmetry": "E", "allowed_in": "Raman and infrared", "gruneisen_parameter": 2.6, "slope_cm-1_per_GPa": 1.4, "kinetic_energy_and_motion": "Hf 89%"}, {"frequency_cm-1": 113, "symmetry": "A1", "allowed_in": "Raman", "gruneisen_parameter": 0.8, "slope_cm-1_per_GPa": 0.5, "kinetic_energy_and_motion": "Hf 99%"}, {"frequency_cm-1": 116, "symmetry": "E", "allowed_in": "Raman and infrared", "gruneisen_parameter": 1.1, "slope_cm-1_per_GPa": 0.7, "kinetic_energy_and_motion": "Hf 92%"}, {"frequency_cm-1": 129, "symmetry": "B2", "allowed_in": "Raman and infrared", "gruneisen_parameter": 0.7, "slope_cm-1_per_GPa": 0.5, "kinetic_energy_and_motion": "Hf 66%, Zr 31%"}, {"frequency_cm-1": 145, "symmetry": "E", "allowed_in": "Raman and infrared", "gruneisen_parameter": 0.1, "slope_cm-1_per_GPa": 0.1, "kinetic_energy_and_motion": "Hf 89%"}, {"frequency_cm-1": 170, "symmetry": "B1", "allowed_in": "Raman", "gruneisen_parameter": -4.16, "slope_cm-1_per_GPa": -3.7, "kinetic_energy_and_motion": "O 100%; stretches Hf–O"}, {"frequency_cm-1": 175, "symmetry": "E", "allowed_in": "Raman and infrared", "gruneisen_parameter": 3.85, "slope_cm-1_per_GPa": 3.5, "kinetic_energy_and_motion": "Hf 58%, O 36%"}, {"frequency_cm-1": 178, "symmetry": "A1", "allowed_in": "Raman", "gruneisen_parameter": -3.89, "slope_cm-1_per_GPa": -3.6, "kinetic_energy_and_motion": "O 100%"}, {"frequency_cm-1": 197, "symmetry": "A1", "allowed_in": "Raman", "gruneisen_parameter": 2.03, "slope_cm-1_per_GPa": 2.1, "kinetic_energy_and_motion": "Hf 88%"}, {"frequency_cm-1": 205, "symmetry": "B2", "allowed_in": "Raman and infrared", "gruneisen_parameter": 2.31, "slope_cm-1_per_GPa": 2.5, "kinetic_energy_and_motion": "Hf 83%"}, {"frequency_cm-1": 219, "symmetry": "E", "allowed_in": "Raman and infrared", "gruneisen_parameter": 2.19, "slope_cm-1_per_GPa": 2.5, "kinetic_energy_and_motion": "Hf 40%, Zr 39%, O 22%"}, {"frequency_cm-1": 239, "symmetry": "B2", "allowed_in": "Raman and infrared", "gruneisen_parameter": 2.64, "slope_cm-1_per_GPa": 3.3, "kinetic_energy_and_motion": "Hf 59%, Zr 27%"}, {"frequency_cm-1": 267, "symmetry": "A2", "allowed_in": "neither Raman nor infrared", "gruneisen_parameter": 2.08, "slope_cm-1_per_GPa": 2.9, "kinetic_energy_and_motion": "O 84%, Hf 16%"}, {"frequency_cm-1": 273, "symmetry": "B2", "allowed_in": "Raman and infrared", "gruneisen_parameter": 1.85, "slope_cm-1_per_GPa": 2.6, "kinetic_energy_and_motion": "O 78%"}, {"frequency_cm-1": 312, "symmetry": "A1", "allowed_in": "Raman", "gruneisen_parameter": -1.52, "slope_cm-1_per_GPa": -2.5, "kinetic_energy_and_motion": "O 100%; stretches Hf–O"}, {"frequency_cm-1": 321, "symmetry": "B2", "allowed_in": "Raman and infrared", "gruneisen_parameter": 1.13, "slope_cm-1_per_GPa": 1.9, "kinetic_energy_and_motion": "O 83%; stretches Hf–O"}, {"frequency_cm-1": 323, "symmetry": "B1", "allowed_in": "Raman", "gruneisen_parameter": 2.33, "slope_cm-1_per_GPa": 3.9, "kinetic_energy_and_motion": "O 100%; stretches Hf–O"}, {"frequency_cm-1": 324, "symmetry": "A2", "allowed_in": "neither Raman nor infrared", "gruneisen_parameter": 2.29, "slope_cm-1_per_GPa": 3.9, "kinetic_energy_and_motion": "O 100%; stretches Hf–O"}, {"frequency_cm-1": 326, "symmetry": "E", "allowed_in": "Raman and infrared", "gruneisen_parameter": 2.22, "slope_cm-1_per_GPa": 3.8, "kinetic_energy_and_motion": "O 99%"}, {"frequency_cm-1": 338, "symmetry": "A1", "allowed_in": "Raman", "gruneisen_parameter": 2.26, "slope_cm-1_per_GPa": 4.0, "kinetic_energy_and_motion": "O 93%"}, {"frequency_cm-1": 340, "symmetry": "B2", "allowed_in": "Raman and infrared", "gruneisen_parameter": 2.17, "slope_cm-1_per_GPa": 3.8, "kinetic_energy_and_motion": "O 91%"}, {"frequency_cm-1": 340, "symmetry": "E", "allowed_in": "Raman and infrared", "gruneisen_parameter": 2.22, "slope_cm-1_per_GPa": 3.9, "kinetic_energy_and_motion": "O 90%"}, {"frequency_cm-1": 386, "symmetry": "E", "allowed_in": "Raman and infrared", "gruneisen_parameter": 0.79, "slope_cm-1_per_GPa": 1.6, "kinetic_energy_and_motion": "O 58%, Hf 32%"}, {"frequency_cm-1": 446, "symmetry": "E", "allowed_in": "Raman and infrared", "gruneisen_parameter": 2.06, "slope_cm-1_per_GPa": 4.8, "kinetic_energy_and_motion": "O 99%"}, {"frequency_cm-1": 457, "symmetry": "E", "allowed_in": "Raman and infrared", "gruneisen_parameter": 1.52, "slope_cm-1_per_GPa": 3.6, "kinetic_energy_and_motion": "O 98%; stretches Hf–O"}, {"frequency_cm-1": 459, "symmetry": "B2", "allowed_in": "Raman and infrared", "gruneisen_parameter": 1.85, "slope_cm-1_per_GPa": 4.4, "kinetic_energy_and_motion": "O 100%; stretches Hf–O"}, {"frequency_cm-1": 461, "symmetry": "A1", "allowed_in": "Raman", "gruneisen_parameter": 1.83, "slope_cm-1_per_GPa": 4.4, "kinetic_energy_and_motion": "O 100%"}, {"frequency_cm-1": 463, "symmetry": "E", "allowed_in": "Raman and infrared", "gruneisen_parameter": 0.83, "slope_cm-1_per_GPa": 2.0, "kinetic_energy_and_motion": "O 94%; stretches Hf–O"}, {"frequency_cm-1": 525, "symmetry": "B2", "allowed_in": "Raman and infrared", "gruneisen_parameter": 0.98, "slope_cm-1_per_GPa": 2.7, "kinetic_energy_and_motion": "O 93%"}, {"frequency_cm-1": 526, "symmetry": "A1", "allowed_in": "Raman", "gruneisen_parameter": 1.05, "slope_cm-1_per_GPa": 2.9, "kinetic_energy_and_motion": "O 94%; stretches Hf–O"}, {"frequency_cm-1": 527, "symmetry": "E", "allowed_in": "Raman and infrared", "gruneisen_parameter": 1.03, "slope_cm-1_per_GPa": 2.8, "kinetic_energy_and_motion": "O 94%"}, {"frequency_cm-1": 557, "symmetry": "E", "allowed_in": "Raman and infrared", "gruneisen_parameter": 1.45, "slope_cm-1_per_GPa": 4.2, "kinetic_energy_and_motion": "O 100%; stretches Hf–O"}, {"frequency_cm-1": 586, "symmetry": "E", "allowed_in": "Raman and infrared", "gruneisen_parameter": 0.89, "slope_cm-1_per_GPa": 2.7, "kinetic_energy_and_motion": "O 97%; stretches Hf–O"}, {"frequency_cm-1": 588, "symmetry": "B1", "allowed_in": "Raman", "gruneisen_parameter": 0.86, "slope_cm-1_per_GPa": 2.6, "kinetic_energy_and_motion": "O 98%; stretches Hf–O"}, {"frequency_cm-1": 589, "symmetry": "A2", "allowed_in": "neither Raman nor infrared", "gruneisen_parameter": 0.86, "slope_cm-1_per_GPa": 2.6, "kinetic_energy_and_motion": "O 98%; stretches Hf–O"}, {"frequency_cm-1": 600, "symmetry": "B2", "allowed_in": "Raman and infrared", "gruneisen_parameter": 0.96, "slope_cm-1_per_GPa": 3.0, "kinetic_energy_and_motion": "O 97%"}, {"frequency_cm-1": 607, "symmetry": "B2", "allowed_in": "Raman and infrared", "gruneisen_parameter": 0.93, "slope_cm-1_per_GPa": 3.0, "kinetic_energy_and_motion": "O 98%; stretches Hf–O"}, {"frequency_cm-1": 608, "symmetry": "A2", "allowed_in": "neither Raman nor infrared", "gruneisen_parameter": 0.83, "slope_cm-1_per_GPa": 2.6, "kinetic_energy_and_motion": "O 99%; stretches Hf–O"}, {"frequency_cm-1": 660, "symmetry": "A1", "allowed_in": "Raman", "gruneisen_parameter": 1.41, "slope_cm-1_per_GPa": 4.8, "kinetic_energy_and_motion": "O 100%; stretches Hf–O"}, {"frequency_cm-1": 672, "symmetry": "E", "allowed_in": "Raman and infrared", "gruneisen_parameter": 0.87, "slope_cm-1_per_GPa": 3.0, "kinetic_energy_and_motion": "O 99%; stretches Hf–O"}, {"frequency_cm-1": 691, "symmetry": "A1", "allowed_in": "Raman", "gruneisen_parameter": 0.39, "slope_cm-1_per_GPa": 1.4, "kinetic_energy_and_motion": "O 99%"}, {"frequency_cm-1": 695, "symmetry": "E", "allowed_in": "Raman and infrared", "gruneisen_parameter": 0.38, "slope_cm-1_per_GPa": 1.4, "kinetic_energy_and_motion": "O 99%; stretches Hf–O"}, {"frequency_cm-1": 695, "symmetry": "B2", "allowed_in": "Raman and infrared", "gruneisen_parameter": 0.38, "slope_cm-1_per_GPa": 1.4, "kinetic_energy_and_motion": "O 99%; stretches Hf–O"}, {"frequency_cm-1": 731, "symmetry": "A1", "allowed_in": "Raman", "gruneisen_parameter": 0.61, "slope_cm-1_per_GPa": 2.3, "kinetic_energy_and_motion": "O 100%; stretches Hf–O"}, {"frequency_cm-1": 731, "symmetry": "B1", "allowed_in": "Raman", "gruneisen_parameter": 0.61, "slope_cm-1_per_GPa": 2.3, "kinetic_energy_and_motion": "O 100%; stretches Hf–O"}], "bulk_modulus_GPa": 192, "percent_change_of_axes_for_1_percent_of_volume": {"a": 0.24, "c": 0.52}}, "structure": {"cell": {"a": 7.16, "c": 10.412}, "sites": [["Hf", "2a", 0, 0, 0], ["Hf", "4f", 0, 0.5, 0.0005], ["Hf", "8h", 0.2501, 0.7501, 0.25], ["Zr", "2b", 0, 0, 0.5], ["O", "8i", 0.2484, 0, 0.152], ["O", "8i", 0.2504, 0, 0.9021], ["O", "8i", 0.2503, 0, 0.6521], ["O", "8i", 0.2515, 0, 0.4013]], "relaxed_in": "r²SCAN", "starting_structure": "an ordered model of a disordered alloy, made by putting other elements into a structure from the Materials Project or the Crystallography Open Database and relaxing it with the learned potential PET-OMat"}, "ground_state": {"method": "r²SCAN", "program": "dft", "energy_above_hull_meV_per_atom": 45, "magnetic_order": "none"}, "notes_on_the_results": {"notes": ["A separate calculation of its harmonic spectrum, by frozen waves, found no imaginary mode at its own wavevectors."]}, "run_times": {"this_property": ["r²SCAN relaxation in a fixed cell, 5 runs (24 atoms, 144 k-points): from 12 s (1 step) to 45 s (5 steps) on 16 vCPUs (AMD EPYC), summing to 2.1 min.", "r²SCAN DFPT Γ-point phonons with their ground state, 3 runs (24 atoms, 75 k-points): 1.7 to 1.8 min each on 16 vCPUs (AMD EPYC), summing to 5.2 min.", "Together these used 2.0 vCPU-hours."]}}